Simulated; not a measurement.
{"formula": "NdC6N9", "space_group": "Cmcm", "property": "relaxed structure and formation energy", "method": {"name": "r²SCAN", "program": "our DFT code", "known_error": "On compounds of trivalent lanthanides with 4f in the core in our tests, it missed measured volumes by 1.5% and five formation enthalpies by 0.1 eV per atom on average. Its competing phases and elements may have used any of our builds. Put on one zero, their energies agreed within 0.13 meV per atom in nine of ten, but about one magnetic run in fifty ended in another state."}, "notes": ["The hull is built from a list of measured and predicted phases of these elements, in the same method. Most of those were relaxed by a learned potential and then loosely by DFT, which in a few left the potential's cell as it was.", "A label such as C1 counts that element's sites, in the structure's order.", "The formation energy is relative to double hcp Nd, graphite and N₂ molecules.", "Our list of phases has no other structure of this formula, so none was compared.", "Nd is calculated as trivalent, with its 4f electrons held in the core, so their moment and levels are left out. Its PAW file is pslibrary's, regenerated with an added f projector that was set by agreement with VASP.", "Holding 4f in the core leaves false steps in formation energy from one lanthanide to the next. The energy above the hull mostly cancels these steps. A frozen 4f shell overstates the lanthanides' contraction. In our r²SCAN tests against measured cells, insulators' volumes were typically 2% too large with Pr or Nd and 1 to 2% too small with Dy to Tm, against 0.5% too large with Y, La or Lu.", "The gap in r²SCAN is usually too narrow, but the 4f levels that are left out, above all Pr's and Tb's, can really lie inside a wide gap, and make the real one narrower still."], "values": {"formation_energy_eV_per_atom": -0.031, "energy_above_hull_meV_per_atom": 279, "band_gap_eV": 3.99, "gap_is_direct": true, "least_direct_gap_eV": 3.99, "density_g_per_cm3": 2.43, "volume_Å3_per_atom": 14.6, "magnetic_order_without_4f_moments": "none", "dimensions_of_bonding": 3, "is_polar": false, "nearest_neighbours_Å": {"C–N": 1.16, "Nd–N": 2.52}, "neighbours": {"Nd": "9 N (6 at 2.52, 1 at 2.81 and 2 at 2.87 Å)", "C1 and C2": "2 N at 1.16 to 1.30 Å (175 to 177° apart)", "N1 and N2": "2 C at 1.30 Å (119 to 121° apart) and 1 Nd at 2.81 to 2.87 Å", "N3 and N4": "1 C at 1.16 Å and 1 Nd at 2.52 Å"}, "lowest_mixture_of_other_formulas": [{"formula": "N2", "space_group": "Pa-3", "share_of_atoms": 0.375, "formation_energy_eV_per_atom": -0.016, "structure_is_from": "the Materials Project"}, {"formula": "Nd2(CN2)3", "space_group": "C2/m", "share_of_atoms": 0.344, "formation_energy_eV_per_atom": -0.886, "structure_is_by_analogy": true}, {"formula": "C", "share_of_atoms": 0.281}], "energy_above_that_mixture_meV_per_atom": 279}, "measured": ["Measured at an unlisted temperature: a = 7.878 Å, b = 11.446 Å and c = 10.155 Å (Journal of Solid State Chemistry 178, 72, 2005; COD 1536290). The relaxed volume is 2.1% larger. In the measured cell, the relaxed fractional coordinates put every atom within 0.14 Å of its measured place.", "Measured: volume 14.31 Å³/atom (diffraction)."], "structure": {"cell": {"a": 7.855, "b": 11.582, "c": 10.272}, "sites": [["Nd", "4c", 0, 0.2138, 0.25], ["C", "8g", 0.1425, 0.9144, 0.25], ["C", "16h", 0.1435, 0.3554, 0.5499], ["N", "4c", 0, 0.9713, 0.25], ["N", "8f", 0, 0.3419, 0.011], ["N", "8g", 0.2255, 0.3686, 0.25], ["N", "16h", 0.2218, 0.1361, 0.0964]], "relaxed_in": "r²SCAN", "before_relaxation": {"source": "a measured one from the Crystallography Open Database", "space_group": "Cmcm", "cell": {"a": 7.878, "b": 11.446, "c": 10.155}, "sites": [["Nd", "4c", 0, 0.2117, 0.25], ["C", "8g", 0.134, 0.9111, 0.25], ["C", "16h", 0.1374, 0.3601, 0.5498], ["N", "4c", 0, 0.9828, 0.25], ["N", "8f", 0, 0.3371, 0.02], ["N", "8g", 0.2307, 0.3685, 0.25], ["N", "16h", 0.2282, 0.1354, 0.0939]]}}, "notes_on_the_results": {"notes": ["DFT reaches this structure both by itself and after a learned potential has taken the relaxation's first steps. No distortion of lower symmetry was looked for, except any that an order of spins or orbitals brings, so the crystal may be unstable against one.", "The relaxed crystal is itself among the listed phases, one from the Materials Project, and the Materials Project or the COD lists a sample in its space group.", "No moments survive from a start with parallel spins.", "The band gap is direct, at Γ."]}, "run_times": {"relaxation_and_ground_state": ["The learned potential PET-OMat, first guess at the structure, which DFT may not use (32 atoms): 14 s on 4 vCPUs (Intel Xeon).", "Our DFT code, r²SCAN single point, 2 runs (32 atoms, 24 k-points, spin-polarised): 24 to 25 s each on 4 vCPUs (AMD EPYC).", "Our DFT code, r²SCAN single point (32 atoms, 96 k-points): 8 s on 16 vCPUs (AMD EPYC).", "Our DFT code, r²SCAN relaxation, 2 runs (32 atoms): 10 s (16 k-points, 6 steps) and 12 s (24 k-points, 7 steps) on 16 vCPUs (AMD EPYC).", "Our DFT code, r²SCAN single point with band energies, 2 runs (32 atoms, 24 k-points): 9 s (bands at 12 k-points) and 12 s (bands at 44 k-points) on 16 vCPUs (AMD EPYC).", "Together these used 18 vCPU-minutes."]}}